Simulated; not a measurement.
{"formula": "C3H6MnN4O4", "space_group": "Pca2_1", "property": "surface energy and band edges", "of": {"face": "(0 1 0)", "termination": "N, with N at 0.14 Å and N at 1.12 Å beneath it as cut"}, "method": {"name": "r²SCAN+rVV10 on a slab, with HSE06 for the band edges that are marked so", "program": "dft", "known_error": "Magnets with a gap are untested, and on ten faces of other crystals ionisation energies were on average 0.8 eV too low in r²SCAN and 0.4 eV off in HSE06, and up to 1.7 and 1.1 too low."}, "notes": ["The slab was started in the crystal's magnetic order, and no other was tried at the face.", "The band edges are the crystal's own, and leave out the face's states in the gap.", "Layers, chains or molecules can stay where the learned potential left them, with forces under the limit, so the outer atoms' moves are unsure.", "The moments are sizes, for each element's outermost atoms, however deep those lie. Each is within a sphere whose radius is about 0.4 of its atom's shortest bond, so a change in that bond at the face changes the value by that alone.", "The cut isn't flat, but goes round some atoms.", "The slab's atoms weren't shaken in DFT, so any distortion that orders the orbitals at the face may have been missed. In our tests with a U on six faces whose ions have a choice of orbitals, shaking lowered two surface energies, by 12 and 23%.", "The slab is bare and stoichiometric. A learned potential (PET-OMat) chose its cut and starting positions, from which r²SCAN+rVV10 relaxed it, with its middle held. A reconstruction may have been missed.", "The remaining notes are on the crystal's structure and ground state.", "Without a U, the gap in r²SCAN+rVV10 of a compound with moments on an open d shell can be several times too narrow.", "r²SCAN+rVV10 can choose the wrong magnetic order, or give one to a crystal that really has none."], "caution": "Some of these results are doubtful; see the notes after them.", "values": {"surface_energy_J_per_m2": 0.48, "ionisation_energy_eV": 6.28, "electron_affinity_eV": 3.44, "ionisation_energy_hse06_eV": 7.6, "electron_affinity_hse06_eV": 2.83, "gap_at_face_eV": 2.65, "filled_surface_states_above_valence_top_eV": 0.19, "tensile_surface_stress_averaged_over_directions_N_per_m": 0.3, "outer_atoms_move_out_from_slab_middle_A": {"N": -0.95}, "moment_within_spheres_of_topmost_atoms_μB": {"Mn": 4.12}, "their_moment_within_spheres_in_the_crystal_μB": {"Mn": 4.2}}, "structure": {"cell": {"a": 9.741, "b": 8.371, "c": 8.108}, "sites": [["Mn", "4a", 0.0617, 0.2474, 0], ["C", "4a", 0.1849, 0.9913, 0.4661], ["C", "4a", 0.2477, 0.7021, 0.423], ["C", "4a", 0.2496, 0.8667, 0.855], ["O", "4a", 0.0442, 0.2464, 0.7287], ["O", "4a", 0.0657, 0.9675, 0.5217], ["O", "4a", 0.0718, 0.2669, 0.2626], ["O", "4a", 0.2506, 0.1179, 0.4949], ["N", "4a", 0.1413, 0.632, 0.4984], ["N", "4a", 0.1465, 0.6021, 0.9146], ["N", "4a", 0.1836, 0.4852, 0.5371], ["N", "4a", 0.1899, 0.468, 0.986], ["H", "4a", 0.0018, 0.3299, 0.3241], ["H", "4a", 0.0546, 0.1497, 0.6622], ["H", "4a", 0.0903, 0.3306, 0.6645], ["H", "4a", 0.1486, 0.2498, 0.3362], ["H", "4a", 0.1442, 0.8998, 0.8265], ["H", "4a", 0.1907, 0.8682, 0.2403]], "relaxed_in": "r²SCAN+rVV10", "starting_structure": "a measured one from the Crystallography Open Database", "slab": {"atoms": 216, "thickness_A": 25.1, "surface_cell": {"a": 8.11, "b": 9.74, "gamma": 90.0}}}, "ground_state": {"method": "r²SCAN+rVV10", "program": "dft", "energy_above_hull_meV_per_atom": 175, "magnetic_order": "antiferromagnetic"}, "notes_on_the_results": {"notes": ["Those differ slightly, which adds to the error of any difference between the runs, and can by itself fail a check.", "Relaxing moves N atoms by up to 1.3 Å, so the values are of a face that has rearranged, and may no longer end as it was cut.", "The cut breaks 5.1 Mn–N (2.23 Å) bonds per nm², besides 5.1 H···N (1.89 Å) hydrogen bonds, for the two new faces together.", "The remaining notes are on the crystal's structure and ground state.", "In rougher runs, whose k-points may differ, another magnetic order lies only 2.5 meV per Mn above the one that is given, and has a gap in r²SCAN+rVV10 that is about 0.3 eV narrower."]}, "run_times": {"this_property": ["The learned potential PET-OMat, first guess at the structure, which DFT may not use (72 atoms): 21 s on 4 vCPUs (Intel Xeon).", "The learned potential PET-OMat, screening and relaxations of candidate slabs, 8 runs: from 8 s (at most 96 atoms) to 18 min (at most 200 atoms, 6 faces) on 16 vCPUs (AMD EPYC), summing to 47 min.", "r²SCAN+rVV10 relaxation in a fixed cell, 7 runs (4 k-points, spin-polarised, cell with vacuum): from 3.6 min (216 atoms, 8 steps) to 6.4 min (144 atoms, 21 steps) on 16 vCPUs (Intel Xeon), summing to 35 min.", "r²SCAN+rVV10 single point, 16 runs (spin-polarised): from 30 s (72 atoms, 3×3×3 k-mesh) to 11 min (216 atoms, 9 k-points, cell with vacuum) on 16 vCPUs (Intel Xeon), summing to 44 min.", "r²SCAN+rVV10 single point (216 atoms, 42 k-points, spin-polarised, cell with vacuum): 30 min on 32 vCPUs (Intel Xeon).", "r²SCAN+rVV10 single point with band energies, 4 runs (spin-polarised): from 31 s (72 atoms, 3×3×3 k-mesh, bands at 1 k-point) to 12 min (216 atoms, 6 k-points, bands at 17 k-points, cell with vacuum) on 16 vCPUs (Intel Xeon), summing to 32 min.", "HSE06 single point with band energies (72 atoms, 3×3×3 k-mesh, bands at 3 k-points, spin-polarised): 3.2 min on 32 vCPUs (Intel Xeon).", "HSE06 single point, 3 runs (144 atoms, spin-polarised, cell with vacuum): from 6.2 min (2 k-points) to 8.7 min (4 k-points) on 16 vCPUs (Intel Xeon), summing to 22 min.", "r²SCAN+rVV10 single point (216 atoms, 9 k-points, spin-polarised, cell with vacuum): 88 min on 16 vCPUs (Intel Xeon).", "r²SCAN+rVV10 single point (216 atoms, 42 k-points, spin-polarised, cell with vacuum): 55 min on 32 vCPUs (Intel Xeon).", "Together these used 118 vCPU-hours.", "These runs were for 6 cuts of its faces together."]}}